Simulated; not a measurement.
{"formula": "MnCrNbO6", "space_group": "P4_2nm", "property": "magnetic ground state among collinear orders", "method": {"name": "r²SCAN+U (U = 1.7 eV on Mn and 1 eV on Cr)", "program": "dft", "known_error": "On oxides and halides with a U in our tests, it told rightly whether a magnet has a net moment or is an antiferromagnet in 158 of 184, missed measured ordered moments by 0.3 μB on average, and gave an order to 10 of 11 that really have none. Its competing phases and elements may have used one too. Put on one zero, their energies agreed within 0.13 meV per atom in nine of ten, but about one magnetic run in fifty ended in another state."}, "notes": ["The moments are spins alone, and a site's is that within a sphere whose radius is about 0.4 of its atom's shortest bond.", "In our tests on oxides, the gap in r²SCAN with a U missed measured ones by 0.5 eV on average, and was about as often too wide as too narrow."], "caution": "Some of these results are doubtful; see the notes after them.", "values": {"magnetic_order": "antiferromagnetic", "kind_of_order_is_decided_in_this_method": true, "net_moment_μB_per_formula_unit": 0.0, "site_moments_μB": {"Mn": [2.63, -2.63], "Cr": [2.36, -2.36]}, "list_of_orders": [{"order": "the ground state's order (spins opposed in none of the Cr–Mn pairs at 2.96 Å, half at 3.56 Å, all of the Mn–Mn pairs at 4.57 Å and all of the Cr–Mn pairs at 5.94 Å)", "energy_meV_per_magnetic_atom": -2.2}, {"order": "parallel spins", "energy_meV_per_magnetic_atom": 0}, {"order": "spins opposed in none of the Cr–Mn pairs at 2.96 Å, half at 3.56 Å, half of the Mn–Mn pairs at 4.57 Å and none of the Cr–Mn pairs at 5.94 Å", "energy_meV_per_magnetic_atom": 0.8}, {"order": "spins opposed in all of the Cr–Mn pairs at 2.96 Å, none at 3.56 Å, none of the Mn–Mn pairs at 4.57 Å and all of the Cr–Mn pairs at 5.94 Å", "energy_meV_per_magnetic_atom": 3.6}, {"order": "Cr opposed to Mn (spins opposed in all of the Cr–Mn pairs at 2.96 Å, all at 3.56 Å, none of the Mn–Mn pairs at 4.57 Å and all of the Cr–Mn pairs at 5.94 Å)", "energy_meV_per_magnetic_atom": 17.6}]}, "structure": {"cell": {"a": 4.575, "c": 8.883}, "sites": [["Mn", "2a", 0, 0, 0], ["Cr", "2a", 0, 0, 0.3325], ["Nb", "2a", 0, 0, 0.6636], ["O", "4c", 0.1903, 0.1903, 0.1621], ["O", "4c", 0.1929, 0.1929, 0.8381], ["O", "4c", 0.2043, 0.2043, 0.5026]], "relaxed_in": "r²SCAN+U (U = 1.7 eV on Mn and 1 eV on Cr)", "starting_structure": "a calculated one from the Alexandria database"}, "ground_state": {"method": "r²SCAN+U", "program": "dft", "energy_above_hull_meV_per_atom": 10}, "notes_on_the_results": {"notes": ["By their coarse meshes of k-points, the list's energies can be several meV off.", "Spins are parallel out to 2.95 Å, and opposed in half of the Cr–Mn pairs at 3.56 Å and in all of the Cr–Cr pairs at 4.57 Å.", "This is the lowest state found from 16 collinear starts. The list's distances and energies, per Mn or Cr atom, are from rougher runs with fewer k-points, on the structure relaxed from parallel spins. With the two compared states relaxed and with the full k-points, this state lies 3.5 meV per Mn or Cr atom below parallel spins. The list leaves out further states, from +1.0 up."]}}